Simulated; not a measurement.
{"formula": "HfNb4Mn5", "space_group": "P4/mmm", "property": "electric field gradients and quadrupole couplings", "method": {"name": "r²SCAN", "program": "dft", "known_error": "In our tests on 74 crystals, 83 quadrupole couplings of various elements lay typically 10% from the measured ones, and within 25% four times in five, though small ones can be far off."}, "notes": ["The gradients are for atoms at rest. Vzz is the tensor's principal value of largest size. A coupling is the size of eQVzz/h, for the isotope's tabulated quadrupole moment Q (Stone, IAEA, INDC(NDS)-0833, 2021). A site's number counts its element's sites in the structure's order.", "Spin–orbit coupling is left out, which can move the gradients at and beside Hf. In our tests it moved some heavy elements' by next to nothing, and Bi's in Bi₂Se₃ by over half."], "caution": "Some of these results are doubtful; see the notes after them.", "structure": {"cell": {"a": 3.065, "c": 15.369}, "sites": [["Hf", "1a", 0, 0, 0], ["Nb", "2g", 0, 0, 0.2014], ["Nb", "2g", 0, 0, 0.4005], ["Mn", "1d", 0.5, 0.5, 0.5], ["Mn", "2h", 0.5, 0.5, 0.1077], ["Mn", "2h", 0.5, 0.5, 0.3033]], "relaxed_in": "r²SCAN", "starting_structure": "a calculated one from the Alexandria database"}, "values": {"sites": {"Hf": {"Vzz_1e21_V_per_m2": -4.18, "asymmetry": 0.0, "isotope": "177Hf", "quadrupole_coupling_size_MHz": 341, "highest_NQR_line_MHz": 73.0}, "Nb1": {"Vzz_1e21_V_per_m2": 0.49, "asymmetry": 0.0, "Vzz_axis": "along c", "isotope": "93Nb", "quadrupole_coupling_size_MHz": 3.79, "highest_NQR_line_MHz": 0.632}, "Nb2": {"Vzz_1e21_V_per_m2": 0.27, "asymmetry": 0.0, "Vzz_axis": "along c", "isotope": "93Nb", "quadrupole_coupling_size_MHz": 2.08, "highest_NQR_line_MHz": 0.346}, "Mn1": {"Vzz_1e21_V_per_m2": -0.41, "asymmetry": 0.0, "isotope": "55Mn", "quadrupole_coupling_size_MHz": 3.27, "highest_NQR_line_MHz": 0.982}, "Mn2": {"Vzz_1e21_V_per_m2": 1.09, "asymmetry": 0.0, "isotope": "55Mn", "quadrupole_coupling_size_MHz": 8.68, "highest_NQR_line_MHz": 2.61}, "Mn3": {"Vzz_1e21_V_per_m2": -0.72, "asymmetry": 0.0, "isotope": "55Mn", "quadrupole_coupling_size_MHz": 5.75, "highest_NQR_line_MHz": 1.72}}}, "ground_state": {"method": "r²SCAN", "program": "dft", "energy_above_hull_meV_per_atom": 94, "magnetic_order": "none"}, "notes_on_the_results": {"notes": ["At Nb2, a coarser mesh of k-points changes the gradient by 9%.", "By Löwdin's projections, Nb1's d orbitals hold 4.38 electrons, and dxy + dx²−y² − (dxz + dyz)/2 − dz² is +0.01, with z along the axis of Vzz; Nb2's d orbitals hold 4.37 electrons, and dxy + dx²−y² − (dxz + dyz)/2 − dz² is 0.00, with z along the axis of Vzz. These counts move charge from anions to cations, so they compare only between sites with like neighbours, and to about 0.03 electron. A positive imbalance makes Vzz more positive, but uneven p orbitals, which aren't counted, often outweigh it.", "At Hf, Mn1, Mn2 and Mn3, a coarser mesh of k-points may change the gradient by up to a quarter, or by 0.04 × 10²¹ V/m² where it is small."]}, "run_times": {"this_property": ["r²SCAN single point with electric field gradients (10 atoms, 2,888 k-points): 22 s on 16 vCPUs (AMD EPYC).", "r²SCAN single point with electric field gradients (10 atoms, 1,350 k-points): 24 s on 4 vCPUs (AMD EPYC).", "r²SCAN single point (10 atoms, 676 k-points): 18 s on 4 vCPUs (AMD EPYC).", "Together these used 8.7 vCPU-minutes."]}}